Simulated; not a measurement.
{"formula": "Tl2NpGeSe4", "space_group": "P2/m", "property": "magnetic ordering temperature, exchange couplings and magnons", "method": {"name": "r²SCAN+rVV10 fit to collinear orders' energies, with a classical Monte Carlo", "program": "The DFT code and UppASD 6.0.2", "known_error": "Our tests had too few crystals with such spins to give its error."}, "notes": ["The couplings are from the energies of collinear orders, with the relaxed crystal held. 16 runs were made, in cells of up to 32 atoms. The k-meshes have 20 to 48 points.", "The Curie–Weiss temperature is much rougher than an ordering temperature, and can have the wrong sign where couplings compete.", "With the same couplings, quantum spins S would have mean-field and Curie–Weiss temperatures (S + 1)/S times as large as these classical ones.", "The remaining notes are on the crystal's structure and ground state.", "A partly filled 5f shell has several states in r²SCAN, and a calculation can end in one that is up to 0.1 eV per atom above the lowest, with another gap and another ranking of the magnetic orders.", "The ground state's moments on neptunium are the spins alone, without the orbital moments that spin–orbit coupling brings. The real moments on neptunium, and their order, may be quite different, or they may vanish.", "r²SCAN puts the filled 5f levels of neptunium too high and the empty ones too low, so the real gap may be much wider than r²SCAN's.", "r²SCAN+rVV10 can choose the wrong magnetic order, or give one to a crystal that really has none."], "caution": "Some of these results are doubtful; see the notes after them.", "structure": {"cell": {"a": 7.164, "b": 4.146, "c": 7.873, "beta": 107.09}, "sites": [["Tl", "1a", 0, 0, 0], ["Tl", "1e", 0.5, 0.5, 0], ["Np", "1f", 0, 0.5, 0.5], ["Ge", "1g", 0.5, 0, 0.5], ["Se", "2m", 0.2354, 0, 0.7037], ["Se", "2n", 0.2626, 0.5, 0.3001]], "relaxed_in": "r²SCAN+rVV10", "starting_structure": "a calculated one from the Alexandria database"}, "values": {"neel_temperature_K": null}, "ground_state": {"method": "r²SCAN+rVV10", "program": "dft", "energy_above_hull_meV_per_atom": 44, "magnetic_order": "antiferromagnetic"}, "notes_on_the_results": {"notes": ["The fit is too poor for any of the figures below to be given as a value. Such a misfit comes from couplings of more than two spins, from orbitals that are filled differently in different orders, or from longer couplings than could be fitted.", "They are fitted to E = −Σ J e·e over pairs of unit vectors, so a positive J favours parallel spins. There are 5 couplings, out to 8.3 Å, which take in those of longer bonds. Of the couplings, 3 are too small to tell from none, and taken as none. The fit misses the energies by 1.3 meV per spin, where those energies span 6.5 meV per spin. The spins are Np 3.0 μB, by the orders' net moments. Spin–orbit coupling is left out, and the functional describes the f moments of Np badly, so what follows may be far from the truth.", "The chief couplings in meV, each with the first atom's number of such neighbours and how their spins lie: Np–Np +1.04 (2 at 4.15 Å, parallel), −1.52 (2 at 7.16 Å, opposed).", "All of one atom's couplings add up to: Np +5.13 meV. In such a sum each counts as positive where it favours this order. In the model, parallel spins lie 3.0 meV per spin above this order, with the structure held.", "In the model this order is stable against every small turn, so no spiral, canting or other order lies lower.", "In a classical Monte Carlo (UppASD) it orders at 8.2 K, against 20 K in mean field. In one direction its order has next to no stiffness, since its layers or chains are hardly coupled or since couplings cancel, and a lone layer or chain of such spins never quite orders. So the Monte Carlo's figure is only an estimate: the temperature at which the order spreads across the finite sample that was simulated, or across one of its layers. Whether and where the real crystal orders would depend on its anisotropy and on quantum fluctuations, which are left out. The Curie–Weiss temperature is −3.7 K for these classical spins.", "Magnons, by UppASD's linear spin-wave theory without anisotropy: their band is 4.8 meV wide, and long waves travel at 2.2 km/s in the fastest direction. The long waves' speed in the slowest direction couldn't be settled."]}, "run_times": {"this_property": ["r²SCAN+rVV10 single point, 16 runs (spin-polarised): from 49 s (16 atoms, 48 k-points) to 6.2 min (32 atoms, 24 k-points) on 16 vCPUs (Intel Xeon), summing to 38 min.", "UppASD, classical Heisenberg Monte Carlo temperature scan with the model's ground state and spin waves (2 spins and 4 couplings per cell, supercells of some thousands of spins): 23 s on 16 vCPUs (AMD EPYC).", "Together these used 10 vCPU-hours."]}}